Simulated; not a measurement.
{"formula": "Sr2LaCu2GaO7", "space_group": "Ima2", "property": "Bader charges", "method": {"name": "r²SCAN, with Bader's analysis of the density", "program": "our DFT code", "known_error": "In our tests on over 100 crystals, our DFT code's and VASP's mean charges of an element differed by 0.01 e in the median, and by about 0.3 e at most, in perchlorates, where our DFT code's match a calculation with all the electrons."}, "notes": ["Sites are numbered by element in the order of the structure's list, and are given only where an element's atoms differ by 0.05 e or more.", "A Bader charge is not an oxidation state: in a salt it's usually smaller, and in an alloy it also counts how the atoms share the space.", "Our own script averages the atoms' charges, and gives any maximum of the density on a bond between two like atoms of a non-metal or metalloid to those atoms.", "The remaining notes are on the crystal's structure and ground state.", "r²SCAN can choose the wrong magnetic order, or give one to a crystal that really has none."], "caution": "The crystal's structure or ground state is in some doubt; see the notes after the results.", "structure": {"cell": {"a": 23.091, "b": 5.568, "c": 5.45}, "sites": [["Sr", "8c", 0.1532, 0.0179, 0], ["La", "4a", 0, 0, 0.0038], ["Cu", "8c", 0.078, 0.5012, 0.0041], ["Ga", "4b", 0.25, 0.5707, 0.9656], ["O", "4b", 0.25, 0.6263, 0.6219], ["O", "8c", 0.0679, 0.2481, 0.2528], ["O", "8c", 0.071, 0.7502, 0.7547], ["O", "8c", 0.1777, 0.0481, 0.5291]], "relaxed_in": "r²SCAN", "starting_structure": "a calculated one from the Materials Project"}, "values": {"mean_charges_e": {"Sr": 1.62, "La": 2.1, "Cu": 1.08, "Ga": 1.85, "O": -1.33}, "charges_of_unlike_sites_e": {"O1": -1.41, "O2": -1.28, "O3": -1.28, "O4": -1.4}, "mean_basin_volumes_Å3": {"Sr": 16.4, "La": 17.1, "Cu": 10.1, "Ga": 9.6, "O": 13.6}}, "ground_state": {"method": "r²SCAN", "program": "our DFT code", "energy_above_hull_meV_per_atom": 0, "magnetic_order": "antiferromagnetic"}, "notes_on_the_results": {"notes": ["The remaining notes are on the crystal's structure and ground state.", "Without a U, the gap in r²SCAN of a compound with moments on an open d shell can be several times too narrow."]}, "run_times": {"this_property": ["Our DFT code, r²SCAN single point with Bader charges (26 atoms, 147 k-points, spin-polarised): 89 s on 16 vCPUs (AMD EPYC)."]}}